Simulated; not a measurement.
{"formula": "Ba3V2O8", "space_group": "R-3m", "property": "relaxed structure and ground state", "method": {"name": "PBE+U (U = 2.4 eV on V)", "program": "dft", "in_general": "The crystal is relaxed with density functional theory in a plane-wave PAW code, using PBE+U, with spin. That is PBE, a GGA functional, with Dudarev's U of 2.4 eV on V, 2.8 eV on Cr, 3.9 eV on Mn, 3.5 eV on Fe, 3.32 eV on Co, 6.2 eV on Ni, 4.38 eV on Mo and 6.2 eV on W. DFT starts from a learned potential's guess (PET-MAD or PET-OMat) where that lies near the starting structure, and from the starting structure too where the guess goes far. A few collinear magnetic orders are tried wherever a moment survives, and the relaxation keeps the starting symmetry unless such an order, or an order of the orbitals, lowers it. All this is at 0 K, for perfectly ordered crystals, without zero-point energy, spin–orbit coupling or long-range dispersion forces. Each U acts on the metal's d orbitals, made orthogonal to its neighbours' orbitals. The values are those that Wang et al. use (2021, Sci. Rep. 11, 15496), but we refitted V's, Cr's and Fe's to measured enthalpies, since theirs act on other orbitals and are too strong on these. With a U the d electrons can settle in several states. So where a magnetic ion's electrons have a choice of orbitals, or a magnet has little or no gap, the DFT code searches for the lowest state within the cell. Where its orbitals have less symmetry than the crystal, the atoms are free to follow.", "caveats": ["The reference energies of O₂, F₂, Cl₂ and each metal with a U, and most values of U, were fitted to measured formation enthalpies, which may have included this crystal's."]}, "values": {"volume_Å3_per_atom": 16.33, "density_g_per_cm3": 5.02, "formation_energy_eV_per_atom": -3.028, "band_gap_eV": 3.76, "least_direct_gap_eV": 3.92, "magnetic_order": "none"}, "structure": {"cell": {"a": 5.862, "c": 21.393}, "sites": [["Ba", "3a", 0, 0, 0], ["Ba", "6c", 0, 0, 0.2052], ["V", "6c", 0, 0, 0.407], ["O", "6c", 0, 0, 0.3271], ["O", "18h", 0.1607, 0.8393, 0.566]], "relaxed_in": "PBE+U (U = 2.4 eV on V)", "starting_structure": "a measured one from the Crystallography Open Database", "before_relaxation": {"space_group": "R-3m", "cell": {"a": 5.773, "c": 21.339}, "sites": [["Ba", "3a", 0, 0, 0], ["Ba", "6c", 0, 0, 0.2051], ["V", "6c", 0, 0, 0.4073], ["O", "6c", 0, 0, 0.3282], ["O", "18h", 0.1616, 0.8384, 0.5655]]}}, "measured": ["Measured at an unlisted temperature: a = 5.773 Å and c = 21.339 Å (Solid State Sciences 10, 370, 2008; COD 9017819). The relaxed volume is 3.4% larger. In the measured cell, the relaxed fractional coordinates put every atom within 0.03 Å of its measured place."], "notes_on_the_results": {"notes": ["Relaxed Ba₃V₂O₈: space group R-3m, 13 atoms in the primitive cell, 16.33 Å³ per atom, 5.02 g/cm³", "Neighbours: Ba1 has 12 O (6 at 2.78 and 6 at 3.39 Å). Ba2 has 10 O (1 at 2.61, 3 at 2.84 and 6 at 2.99 Å). V has 4 O (1 at 1.71 and 3 at 1.73 Å) [VO₄ tetrahedron]. O1 has 1 V at 1.71 Å and 4 Ba (1 at 2.61 and 3 at 3.39 Å). O2 has 1 V at 1.73 Å and 4 Ba (1 at 2.78, 1 at 2.84 and 2 at 2.99 Å). The shortest Ba–V distance is 3.58 Å, Ba–Ba 3.77 Å and V–V 3.98 Å.", "Formation energy: −3.028 eV per atom, from bcc Ba (space group Im-3m), V's fitted energy and O₂'s fitted energy.", "Magnetism: no moments survive from a start with parallel spins.", "Occupations of the d shells' natural orbitals, out of 1 for each spin, with U = 2.4 eV on V: V, 0.36 × 2, 0.35, 0.30 × 2 in both spins.", "Band gap (PBE+U): 3.76 eV, indirect, from the zone-boundary point k = (0, 0, 1.5) to the zone-boundary point k = (0.5, 0, 0.5). The least direct gap is 3.92 eV, at the zone-boundary point k = (0.5, 0, 0.5). Here k is in the reciprocal axes of the conventional cell."]}, "run_times": {"this_calculation": ["PBE+U single point, 2 runs (13 atoms): 7 s (50 k-points, spin-polarised) and 14 s (196 k-points) on 4 vCPUs (AMD EPYC).", "PBE+U relaxation (13 atoms, 50 k-points, 5 steps): 10 s on 4 vCPUs (AMD EPYC).", "PBE+U single point with band energies, 3 runs (13 atoms, 196 k-points): from 8 s (bands at 11 k-points) to 14 s (bands at 49 k-points) on 4 vCPUs (AMD EPYC), summing to 33 s.", "Together these used 4.3 vCPU-minutes."]}}